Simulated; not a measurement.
{"step": "CHCHCHCHCCHCH* → CHCHCCHCCHCH* + H*", "face": "η₂-CuAl(001)", "about": "Part of a network of reactions for the thermal atomic layer deposition of CuAl on itself. The slab was cut from the crystal at rev-vdW-DF2's lattice (a = 12.064, b = 4.085, c = 6.914 Å), and is 11.3 Å thick, with its lowest 70% of atoms held and Al and Cu outermost. That cell is monoclinic, with β = 124.9°. In rev-vdW-DF2 it had the lowest surface energy of 43 endings of 6 low-index faces that aren't polar, each in its smallest cell, at chemical potentials midway between those of the film's equilibria with its two neighbouring solids. In rev-vdW-DF2's tests of this slab with Cl, CO and an adatom, a finer k-mesh than the energies' moved an energy of adsorption by up to 0.02 eV (1.6%), a wider cell (where the site was the same) by 0.01 eV (1.1%), and more held layers by 0.05 eV (3.6%), where the percentages are of those energies' mean size. The film is taken to be this form of the crystal, though it may grow in another, or be amorphous.", "method": "Plane-wave PAW DFT in our DFT code. rev-vdW-DF2 made the structures and vibrations, from starts that learned potentials proposed, and r²SCAN+rVV10, optB88-vdW and RPBE are single points on those structures. optB88-vdW is close kin to rev-vdW-DF2, so their agreement shows little, and RPBE has no dispersion, so it binds large fragments too weakly. A star marks what is adsorbed. Each fragment is alone in its cell on a clean face, where a film that grows is crowded and rough. Energies are electronic, with no zero-point energy unless they say so. The slab is Al60Cu55, with its lowest 80 atoms held, in a cell of 1.23 nm² by 27.5 Å, with a dipole correction. Its k-mesh is 2×2 shifted for structures and 3×3 shifted for energies, which are extrapolated from a Gaussian smearing of 0.2 eV. Each energy had a search for lower electronic states. rev-vdW-DF2's also tested for a magnet, and the other methods have spin only where it found one. Wavenumbers are with the slab held still, so by the reduced mass the stretch of a bond to one of its atoms is too low, by up to about half where that atom is much the lighter. Reactants and products are each at their lowest found, and apart, from runs that aren't among those timed here. Atoms count as bonded within 1.22 times the sum of their covalent radii plus 0.1 Å, and hollows of different stacking aren't told apart.", "search": "The learned potential PET-MAD began 18 scans and 40 guesses with the bonds half made, and refined the lowest, which it also tried at 24 other places. Another learned potential climbed from 32 copies of the lowest tops. DFT tried 4 of the lowest paths, and a lower one may exist. Moves between sites and conformers are taken to be faster than the step. One calculator jumped between all these structures, which is the likely cause of any warning on its trajectory's energy.", "known_errors": ["Against 15 barriers of small molecules on Ru, Rh, Ir and NiAl, derived from measurements (three are those of functionals that match molecular beams, one of them RPBE), the mean absolute error was 0.41 eV (46% of the mean size) in rev-vdW-DF2, 0.50 (55%) in r²SCAN+rVV10, 0.35 (39%) in optB88-vdW and 0.16 (18%) in RPBE. On average rev-vdW-DF2 put the 7 from the gas 0.56 eV (77%) too low, the 5 splittings on the surface 0.29 eV (31%) too low and the 3 recombinations 0.28 eV (22%) too high. In rev-vdW-DF2, 29 differences between them of over 0.2 eV (0.87 on average) were 58% off, and 86% had the right sign. So rev-vdW-DF2 missed our pass mark (0.2 eV and 25%, with differences under 50% off and 85% right in sign). RPBE met it. Trends between faces are barely tested. No measured case had a halogen, a precursor or a large ligand, or was on Mo or a silicide.", "A random 162 steps were searched again on PET-MAD alone, about three times as hard and from another seed. In rev-vdW-DF2 its top was over 0.1 eV lower (about 14% of a typical barrier) in 24, and that much higher in 11. Only 10 of the lower ones were converged saddles that lead to the products, and those were at most 0.5 eV lower.", "As a test of the program alone, VASP made r²SCAN+rVV10 single points on the same structures for 1099 steps of smaller fragments without spin. Its barriers differed from our DFT code's by a mean 0.004 eV (0.6% of their mean size), and by at most 0.03."], "outcome": "The top is a saddle that was converged on DFT's forces, with a negative curvature along its mode. DFT relaxations from its two sides gave the structures before and after it. Those could stop at 0.05 eV/Å, so either may be a shelf and no true minimum.", "top_above_the_reactants_eV": {"rev-vdW-DF2": 1.07, "r²SCAN+rVV10": 1.16, "optB88-vdW": 1.03, "RPBE": 1.04, "range": "0.13 eV, 12% of their mean size (0.13 eV without RPBE)"}, "reaction_energy_eV": {"rev-vdW-DF2": -0.01, "r²SCAN+rVV10": 0.04, "optB88-vdW": -0.09, "RPBE": -0.04, "range": "0.13 eV, of values near zero (0.13 eV without RPBE)", "signs": "differ"}, "rates": {"about": "By transition-state theory, at kT/h over the highest in free energy of the top and the two sides, with no tunnelling, diffusion or count of equivalent paths. Where two fragments meet, a constant is per site, and is to be multiplied by both coverages. The adsorbate's atoms vibrate harmonically on a rigid slab, with imaginary modes and those under 50 cm⁻¹ raised to that, which understates the entropy of what is loosely bound.", "°C": [200, 300, 400], "forward": {"rev-vdW-DF2_zero_point_change_to_the_top_eV": -0.2, "rev-vdW-DF2_prefactor_over_the_top_at_300_°C_per_s": "1.9e+13", "log10_rate_constant_per_s": {"rev-vdW-DF2": [3.9, 5.6, 6.8], "r²SCAN+rVV10": [2.9, 4.8, 6.1], "optB88-vdW": [4.3, 5.9, 7.1], "RPBE": [4.2, 5.8, 7.0], "range": [1.4, 1.1, 1.0], "range_without_RPBE": [1.4, 1.1, 1.0]}}, "backward": {"rev-vdW-DF2_zero_point_change_to_the_top_eV": -0.04, "rev-vdW-DF2_prefactor_over_the_top_at_300_°C_per_s": "5.7e+12", "log10_rate_constant_per_s": {"rev-vdW-DF2": [1.7, 3.7, 5.0], "r²SCAN+rVV10": [1.2, 3.3, 4.7], "optB88-vdW": [1.3, 3.3, 4.7], "RPBE": [1.6, 3.6, 5.0], "range": [0.5, 0.4, 0.3], "range_without_RPBE": [0.5, 0.4, 0.3]}}}, "in_rev-vdW-DF2": {"apart": {"CHCHCHCHCCHCH*": "C to 2 Al (×2); C to 1 Al and 1 Cu; C to 1 Cu; C to 1 Al", "CHCHCCHCCHCH*": "C to 2 Al; C to 1 Al and 1 Cu (×2); C to 1 Al", "H*": "H to 1 Al"}, "along_the_path": {"before": {"eV_against_the_top_on_the_structures_mesh": -0.68, "parting_C8–H9_Å": 1.1, "bonded": "C to 1 Al and 1 Cu (×2); C to 1 Al (×2)"}, "top": {"eV_against_the_top_on_the_structures_mesh": 0.0, "parting_C8–H9_Å": 1.6, "bonded": "C to 1 Al and 1 Cu (×2); C to 1 Al (×2); H to 1 Al"}, "after": {"eV_against_the_top_on_the_structures_mesh": -0.5, "parting_C8–H9_Å": 2.78, "bonded": "C to 1 Al and 1 Cu (×2); C to 1 Al (×2); H to 1 Al"}}, "at_the_top": {"bonds_to_the_slab_Å": {"C1–Al(s)": [2.02], "C1–Cu(s)": [2.15], "C5–Al(s)": [2.08], "C5–Cu(s)": [2.14], "C8–Al(s)": [2.01], "H9–Al(s)": [1.7], "C12–Al(s)": [2.0]}, "own_bonds_Å": {"C1–C3": 1.4, "C3–C5": 1.43, "C5–C6": 1.43, "C6–C8": 1.42, "C8–C10": 1.46, "C10–C12": 1.37}, "bader_charge_e": -3.23, "bader_charges_e": {"C1": -0.77, "C3": -0.04, "C5": -0.68, "C6": -0.03, "C8": -0.59, "C10": -0.03, "C12": -0.71}, "work_function_eV": {"clean": 4.09, "with_it": 4.13}, "d_band_centre_of_the_bonded_atoms_when_clean_eV": -3.45, "largest_move_of_a_slab_atom_Å": 0.73, "wavenumbers_cm-1": "895i 118 153 173 218 237 282 289 346 371 405 421 439 504 597 645 680 731 746 807 910 941 990 1041 1129 1156 1174 1201 1236 1260 1303 1369 1393 1465 2925 2927 2945 2968 3006", "structure_Å": "C1 0.00 0.00 1.74; H2 -0.86 -0.10 2.41; C3 1.23 0.21 2.37; H4 1.26 0.20 3.47; C5 2.48 0.42 1.69; C6 3.72 0.39 2.40; H7 3.64 0.31 3.50; C8 5.02 0.53 1.84; H9 4.91 2.06 1.38; C10 6.22 0.57 2.67; H11 6.06 0.56 3.76; C12 7.51 0.67 2.20; H13 8.26 0.73 3.01; Al(s) 0.11 -1.10 0.05; Cu(s) -0.68 1.24 0.13; Cu(s) 2.66 -0.69 -0.12; Al(s) 1.92 1.66 0.13; Al(s) 5.22 -0.38 0.06; Al(s) 5.02 3.11 0.04; Al(s) 8.24 0.95 0.36"}}, "run_times": ["a search for a fragment's poses with the learned potential PET-MAD (128 atoms): 1,047 s on 16 vCPUs (AMD EPYC).", "a search for a step's saddles with the learned potential PET-MAD (128 atoms): 818 s on 16 vCPUs (AMD EPYC).", "rev-vdW-DF2 search for a saddle and its ends in our DFT code, with the learned potential PET-MAD choosing the steps, 2 runs (128 atoms): 953 to 960 s each on 16 vCPUs (AMD EPYC, Intel Xeon).", "rev-vdW-DF2 relaxation of a slab in our DFT code (115 atoms): 109 s on 16 vCPUs (Intel Xeon).", "rev-vdW-DF2 single point on a slab in our DFT code, with a search for lower electronic states, 3 runs (115 to 128 atoms): 61 to 696 s each on 16 vCPUs (Intel Xeon).", "r²SCAN+rVV10 single point on a slab in our DFT code, with a search for lower electronic states, 2 runs (115 to 128 atoms): 171 to 219 s each on 16 vCPUs (AMD EPYC).", "optB88-vdW single point on a slab in our DFT code, with a search for lower electronic states, 2 runs (115 to 128 atoms): 89 to 266 s each on 16 vCPUs (Intel Xeon).", "RPBE single point on a slab in our DFT code, with a search for lower electronic states, 2 runs (115 to 128 atoms): 43 to 75 s each on 16 vCPUs (AMD EPYC, Intel Xeon).", "searches for saddles and their ends with a learned potential, and not DFT (128 atoms): 20 s on one shared H100.", "rev-vdW-DF2 force constants of an adsorbate by finite differences in our DFT code, 3 runs (128 atoms): 592 to 1,376 s each on 16 vCPUs (AMD EPYC, Intel Xeon)."]}